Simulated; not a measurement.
{"series": "Permittivity and gap: perovskite AZrO₃ with 1 Al for Zr and 1 F for O in 8 formula units, in the lowest arrangement found, stress-free", "what_changes": "A", "about": "These values are gathered from the members' own records, and the series may have further members that aren't given here. A pair of members is compared in the methods that have both. The methods disagree on it if two put it in opposite orders, each by more than any stated margin, and it's otherwise too close to tell if one is within that margin. Signs are counted likewise. A percentage is null where the mean size is within the margin. Agreement between methods doesn't show that they're right.", "quantities": [{"quantity": "1000 over the mean static permittivity", "methods_and_checks": ["DFT in VASP at 0 K, in small ordered cells, from structures that the learned potential PET-MAD proposed. Each functional has its own relaxations. A ferroelectric cell's permittivity is that of one frozen domain. So a dopant or strain that makes it more polar can lower it here, and yet raise it at room temperature, by bringing the Curie point nearer. No such permittivity has a check against measurements. Of the checks against measurements that bear on such cells, r²SCAN+rVV10 passed 2 and missed 1, as the members' records say. It missed the check of changes with doping and alloying. A doped cell is one arrangement in one shape of cell, either of which can decide the sign of a change."], "members": [{"member": "Ba", "note": "By formal charges, its ions' shifts give a polarisation in µC/cm² of 2.6 in r²SCAN+rVV10, 2.7 in PBEsol and 2.6 in the LDA. Its own record lists a doubt.", "r²SCAN+rVV10": 24.5, "PBEsol": 21.5, "LDA": 24.1}, {"member": "Sr", "note": "By formal charges, its ions' shifts give a polarisation in µC/cm² of 2.6 in r²SCAN+rVV10, 2.8 in PBEsol and 2.9 in the LDA. Its own record lists a doubt.", "r²SCAN+rVV10": 29.9, "PBEsol": 28.4, "LDA": 31.8}], "agreement": {"margin": 0.4, "all methods": {"on_each_member's_sign": {"agree": 2, "disagree": 0}, "on_each_pair's_order": {"agree": 1, "disagree": 0}}, "PBEsol against r²SCAN+rVV10": {"on_each_member's_sign": {"agree": 2, "disagree": 0}, "on_each_pair's_order": {"agree": 1, "disagree": 0}, "mean_difference": -2.25, "mean_absolute_difference_as_percent_of_the_mean_size": 8.3, "mean_absolute_difference_in_changes_between_members_as_percent_of_their_mean_size": 27.8}, "LDA against r²SCAN+rVV10": {"on_each_member's_sign": {"agree": 2, "disagree": 0}, "on_each_pair's_order": {"agree": 1, "disagree": 0}, "mean_difference": 0.75, "mean_absolute_difference_as_percent_of_the_mean_size": 4.2, "mean_absolute_difference_in_changes_between_members_as_percent_of_their_mean_size": 42.6}}}, {"quantity": "the permittivity between fields of ±1 MV/cm along the most polarisable axis", "methods_and_checks": ["DFT in VASP at 0 K, in small ordered cells, from structures that the learned potential PET-MAD proposed. Each functional has its own relaxations. For such cells it has no check against measurements. A doped cell is one arrangement in one shape of cell, either of which can decide the sign of a change."], "members": [{"member": "Ba", "note": "Its own record lists a doubt.", "r²SCAN+rVV10": 44.2, "PBEsol": 50.8, "LDA": 44.1}, {"member": "Sr", "note": "Its own record lists a doubt.", "r²SCAN+rVV10": 36.6, "PBEsol": 39.7, "LDA": 35.2}], "agreement": {"margin": 1.3, "all methods": {"on_each_member's_sign": {"agree": 2, "disagree": 0}, "on_each_pair's_order": {"agree": 1, "disagree": 0}}, "PBEsol against r²SCAN+rVV10": {"on_each_member's_sign": {"agree": 2, "disagree": 0}, "on_each_pair's_order": {"agree": 1, "disagree": 0}, "mean_difference": 4.85, "mean_absolute_difference_as_percent_of_the_mean_size": 12.0, "mean_absolute_difference_in_changes_between_members_as_percent_of_their_mean_size": 46.1}, "LDA against r²SCAN+rVV10": {"on_each_member's_sign": {"agree": 2, "disagree": 0}, "on_each_pair's_order": {"agree": 1, "disagree": 0}, "mean_difference": -0.75, "mean_absolute_difference_as_percent_of_the_mean_size": 1.9, "mean_absolute_difference_in_changes_between_members_as_percent_of_their_mean_size": 17.1}}}, {"quantity": "the gap, in eV", "methods_and_checks": ["DFT in VASP at 0 K, in small ordered cells, from structures that the learned potential PET-MAD proposed. Each functional has its own relaxations, but for the hybrids and any G₀W₀, which are on the r²SCAN+rVV10 structures. Of the checks against measurements that bear on such cells, HSE06 passed 1 and missed none, as the members' records say. A doped cell is one arrangement in one shape of cell, either of which can decide the sign of a change."], "members": [{"member": "Ba", "note": "Its own record lists a doubt.", "r²SCAN+rVV10": 3.56, "PBEsol": 3.07, "LDA": 3.09, "HSE06": 4.58, "dielectric-dependent hybrid": 4.97}, {"member": "Sr", "note": "Its own record lists a doubt.", "r²SCAN+rVV10": 4.11, "PBEsol": 3.62, "LDA": 3.67, "HSE06": 5.17, "dielectric-dependent hybrid": 5.68}], "agreement": {"margin": 0.02, "all methods": {"on_each_member's_sign": {"agree": 2, "disagree": 0}, "on_each_pair's_order": {"agree": 1, "disagree": 0}}, "PBEsol against r²SCAN+rVV10": {"on_each_member's_sign": {"agree": 2, "disagree": 0}, "on_each_pair's_order": {"agree": 1, "disagree": 0}, "mean_difference": -0.49, "mean_absolute_difference_as_percent_of_the_mean_size": 12.8, "mean_absolute_difference_in_changes_between_members_as_percent_of_their_mean_size": 0.0}, "LDA against r²SCAN+rVV10": {"on_each_member's_sign": {"agree": 2, "disagree": 0}, "on_each_pair's_order": {"agree": 1, "disagree": 0}, "mean_difference": -0.455, "mean_absolute_difference_as_percent_of_the_mean_size": 11.9, "mean_absolute_difference_in_changes_between_members_as_percent_of_their_mean_size": 5.5}, "HSE06 against r²SCAN+rVV10": {"on_each_member's_sign": {"agree": 2, "disagree": 0}, "on_each_pair's_order": {"agree": 1, "disagree": 0}, "mean_difference": 1.04, "mean_absolute_difference_as_percent_of_the_mean_size": 27.1, "mean_absolute_difference_in_changes_between_members_as_percent_of_their_mean_size": 7.3}, "dielectric-dependent hybrid against r²SCAN+rVV10": {"on_each_member's_sign": {"agree": 2, "disagree": 0}, "on_each_pair's_order": {"agree": 1, "disagree": 0}, "mean_difference": 1.49, "mean_absolute_difference_as_percent_of_the_mean_size": 38.9, "mean_absolute_difference_in_changes_between_members_as_percent_of_their_mean_size": 29.1}}}]}